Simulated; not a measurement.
{"formula": "AgRuF5", "space_group": "C2/c", "property": "surface energy and band edges", "of": {"face": "(1 0 0)", "termination": "F, with F at 1.38 Å and AgRuF at 1.81 Å beneath it as cut"}, "method": {"name": "r²SCAN on a slab", "program": "dft"}, "notes": ["The cut breaks 7.8 Ag–F (2.40 Å) bonds per nm², for the two new faces together.", "The slab is bare and stoichiometric. A learned potential (PET-OMat) chose its cut and starting positions, from which r²SCAN relaxed it, with its middle held.", "The remaining notes are on the crystal's structure and ground state.", "r²SCAN can choose the wrong magnetic order, or give one to a crystal that really has none."], "caution": "Some of these results are doubtful; see the notes after them.", "values": {"surface_energy_J_per_m2": null, "ionisation_energy_eV": null, "electron_affinity_eV": null}, "structure": {"cell": {"a": 9.015, "b": 6.755, "c": 7.583, "beta": 111.43}, "sites": [["Ag", "4e", 0, 0.4711, 0.25], ["Ru", "4a", 0, 0, 0], ["F", "4e", 0, 0.0874, 0.25], ["F", "8f", 0.0519, 0.2776, 0.9847], ["F", "8f", 0.2158, 0.0645, 0.6117]], "relaxed_in": "r²SCAN", "starting_structure": "a calculated one from the Alexandria database", "slab": {"atoms": 42, "thickness_A": 12.6, "surface_cell": {"a": 6.75, "b": 7.58, "gamma": 90.0}}}, "ground_state": {"method": "r²SCAN", "program": "dft", "energy_above_hull_meV_per_atom": 15, "magnetic_order": "antiferromagnetic"}, "notes_on_the_results": {"notes": ["More than 3.5 Å below the face, neighbouring atoms move 0.7 Å against each other as the slab relaxes, so it may no longer be a piece of this crystal. So its figures are unreliable, and none is given as a value.", "The remaining notes are on the crystal's structure and ground state.", "The crystal lies 15 meV per atom above another structure of this formula, one built by analogy with a form of AgGeF₅, in space group C2/c too but with its atoms arranged differently.", "Without a U, the gap in r²SCAN of a compound with moments on an open d shell can be several times too narrow.", "The ground state leaves out spin–orbit coupling, which is strong on Ru, and can change or remove the moments, and with them the order and any gap."], "on_the_method": {"known_error": "None applies, since it gives no value."}}, "run_times": {"this_property": ["The learned potential PET-OMat, first guess at the structure, which DFT may not use (14 atoms): 14 s on 4 vCPUs (AMD EPYC).", "The learned potential PET-OMat, screening and relaxations of candidate slabs, 4 runs: from 3.3 min (at most 96 atoms, 1 face) to 11 min (at most 96 atoms, 15 faces) on 16 vCPUs (AMD EPYC), summing to 24 min.", "r²SCAN relaxation in a fixed cell, 7 runs (12 k-points, spin-polarised, cell with vacuum): from 41 s (28 atoms, 5 steps) to 4.7 min (70 atoms, 9 steps) on 16 vCPUs (AMD EPYC), summing to 16 min.", "r²SCAN single point, 12 runs (spin-polarised): from 15 s (14 atoms, 160 k-points) to 4.0 min (70 atoms, 20 k-points, cell with vacuum) on 16 vCPUs (AMD EPYC), summing to 14 min.", "r²SCAN single point with band energies, 4 runs (spin-polarised): from 12 s (14 atoms, 100 k-points, bands at 1 k-point) to 4.7 min (70 atoms, 20 k-points, bands at 20 k-points, cell with vacuum) on 16 vCPUs (AMD EPYC), summing to 8.3 min.", "r²SCAN single point with band energies (14 atoms, 45 k-points, bands at 1 k-point, spin-polarised): 16 s on 4 vCPUs (AMD EPYC).", "HSE06 single point with band energies (14 atoms, 45 k-points, bands at 5 k-points, spin-polarised): 55 s on 16 vCPUs (AMD EPYC).", "HSE06 single point (42 atoms, 6 k-points, spin-polarised, cell with vacuum): 3.3 min on 16 vCPUs (AMD EPYC).", "Together these used 18 vCPU-hours.", "These runs were for 4 cuts of its faces together."]}}